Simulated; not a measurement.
{"formula": "Ag(BF4)2", "space_group": "C2/m", "property": "electronic permittivity and Born charges", "method": {"name": "HSE06 perturbation theory, with the ions held, on the structure from r²SCAN+rVV10, in its magnetic order", "program": "dft", "known_error": "In our tests of HSE06 on 15 magnetic insulators, beside four in which it gave no value or didn't finish, the electronic permittivity was typically 6% from the measured one, and no crystal's mean error was much over 10%, except in two compounds of Eu, whose values were 20 and 51% too high, but no tested crystal was made of layers or chains or had a moment on a 4d or 5d metal."}, "notes": ["The indices and the reflectance, at normal incidence, hold well below the gap and above the vibrations, and the polarisability is by Clausius and Mossotti's relation. A single permittivity is a mean over directions, and the single index and the reflectance follow from the mean electronic permittivity. The principal indices are listed lowest first, and the birefringence is their spread.", "Tensors have x along a and y in the plane of a and b, and a Born tensor is that of the atom at its site's listed position, with a row for each direction of the field. An element's sites are numbered in the structure's order.", "The structure's stability wasn't tested in HSE06.", "The remaining notes are on the crystal's structure and ground state.", "Without a U, the gap in r²SCAN+rVV10 of a compound with moments on an open d shell can be several times too narrow.", "r²SCAN+rVV10 can choose the wrong magnetic order, or give one to a crystal that really has none."], "caution": "Some of these results are doubtful; see the notes after them.", "structure": {"cell": {"a": 8.706, "b": 5.93, "c": 4.756, "beta": 92.8}, "sites": [["Ag", "2a", 0, 0, 0], ["B", "4i", 0.3182, 0, 0.671], ["F", "4i", 0.1465, 0, 0.67], ["F", "4i", 0.3519, 0, 0.3964], ["F", "8j", 0.1334, 0.3076, 0.1838]], "relaxed_in": "r²SCAN+rVV10", "starting_structure": "a calculated one from the Alexandria database"}, "values": {"electronic_permittivity": 2.29, "refractive_index": 1.51, "principal_refractive_indices": [1.427, 1.454, 1.647], "birefringence": 0.22, "reflectance_below_the_gap": 0.042, "electronic_polarisability_Å3_per_formula_unit": 8.79, "electronic_permittivity_tensor": [[2.45, 0, -0.33], [0, 2.11, 0], [-0.33, 0, 2.3]], "born_charges_e": [{"site": "Ag", "mean": 2.47, "tensor": [[2.62, 0, -0.53], [0, 2.41, 0], [-0.39, 0, 2.37]]}, {"site": "B", "mean": 2.66, "tensor": [[3.01, 0, 0.38], [0, 2.71, 0], [-0.57, 0, 2.26]]}, {"site": "F1", "mean": -1.04, "tensor": [[-1.9, 0, 0.29], [0, -0.5, 0], [0.6, 0, -0.74]]}, {"site": "F2", "mean": -0.9, "tensor": [[-0.86, 0, 0.19], [0, -0.6, 0], [0.36, 0, -1.24]]}, {"site": "F3", "mean": -0.98, "tensor": [[-0.78, -0.49, -0.3], [-0.33, -1.41, -0.49], [-0.1, -0.34, -0.74]]}]}, "ground_state": {"method": "r²SCAN+rVV10", "program": "dft", "energy_above_hull_meV_per_atom": 11, "magnetic_order": "ferromagnetic", "kind_of_order_is_decided_in_this_method": false}, "notes_on_the_results": {"notes": ["Light that passes straight through the layers has indices of 1.454 and 1.551, which differ by 0.096.", "Where the gap without exact exchange is narrow or closed, as it is here, HSE06's electronic permittivity can be far off.", "The remaining notes are on the crystal's structure and ground state.", "The crystal's relaxation moved far from the starting structure.", "The magnetic order is undecided, since the lowest states are too close to rank with confidence.", "The gap depends on the order: in r²SCAN+rVV10 and on the same k-points, another state, with opposed spins and no net moment, has a gap that is 0.16 eV wider."]}, "run_times": {"this_property": ["HSE06 single point (11 atoms, 64 k-points, spin-polarised): 28 s on 16 vCPUs (Intel Xeon).", "HSE06 DFPT permittivity and Born charges with their ground state (11 atoms, 64 k-points, further k-points of its own for the field's response, spin-polarised): 15 min on 16 vCPUs (Intel Xeon).", "Together these used 4.1 vCPU-hours."]}}